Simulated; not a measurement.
{"subject": "A step of wet etching: the Zr–O bond of Zr(OH)₃–OZr(OH)₃, attacked in water by water, with 1 further water molecule", "context": "The cluster is a free molecule that stands for one site of ZrO₂, with no lattice to hold it. A metal starts with at most four neighbours here, fewer than it has in many solids, and so may react far more easily than its film. Its levels include its uptake of water, which is taken to be fast, so they aren't like for like with a nonmetal's. It can take up only the case's own few waters, which it shares with any second metal, so it may still have too few. The etchant is met in rinses and every aqueous bath. Clusters and etchants are crossed systematically, so this needn't be a workable etch, and one step's rate isn't a film's etch rate.", "cluster_smiles": "[OH][Zr]([OH])([OH])[O:2][Zr:1]([OH])([OH])[OH]", "etchant_smiles": "[OH2:3]", "numbered_atoms": "1 is the centre, 2 leaves it, and 3 or an atom like it attacks. Protons on N, O, S and halogens are free to move, so the names are of the starting forms.", "total_charge": 0, "method": {"search": "A learned potential (OrbMol-v2), with a correction for the solvent that we fitted to DFT, searched at random for the complexes, intermediates and saddles, with protons passing directly or by way of the other molecules. It kept only paths on which the named etchant breaks the named bond, though a water may bind the centre too, and which leave the cluster's other bonds whole. So an attack by another of the molecules, on another bond or on a capping group may be faster. It also left out structures with a further bridge to a metal, which can be much lower. Most of that search ran on a quicker network that we taught to copy the potential, which then refined the lowest. A second search tried more of the waters on each metal, and other ways of sharing them and their protons, at the minima and saddles of the likelier paths, and a third did so again at those that then seemed to decide the barrier. DFT converged those that seemed clearly lower, and ωB97M-V chose among them. B3LYP-D4 binds each of a metal's ligands about 10 kJ/mol more weakly than ωB97M-V. That, and its liking for H₃O⁺, were then allowed for in choosing those forms, the paths and the side wells. All structures are closed shells, so no path by way of radicals, or of the solid's own electrons and holes, was searched.", "structures_and_vibrations": "B3LYP-D4 in PySCF, in a C-PCM continuum of water with SMD's radii (but at least 2 Å for metals), then converged the lowest candidates, followed each saddle downhill to both its ends by relaxations in short steps, and gave the vibrations, by differences of its forces. Its basis is def2-SVP on H to F, and def2-TZVP on heavier atoms without the main groups' f functions, with diffuse functions on N, chalcogens and halogens. Every structure, vibration and energy here is from DFT or beyond. ", "energies": "Final energies are single points by PySCF, in the def2-TZVPD basis with density fitting, in SMD's continuum of water at 25 °C, with SMD18's radii for Br and I and at least 2 Å for each metal. Elements past Kr have def2's scalar-relativistic core potentials, and there is no other relativity, no spin–orbit coupling and no counterpoise correction. The second continuum is C-PCM, with 1.2 times the van der Waals radii (1.32 Å for H, and at least 2.4 Å for metals) and no surface tensions. The values in a vacuum are on the same structures. There most ions with two or more negative charges don't bind their last electrons, which only the basis holds in. CCSD(T) is a composite estimate of its basis limit in a vacuum, with ωB97M-V's solvation energy added: Hartree–Fock in quadruple zeta, MP2's correlation extrapolated from triple and quadruple zeta (both by PySCF), and Psi4's DLPNO-CCSD(T) less its local MP2 in triple zeta, with its normal cut-offs, but for a tight one on pairs and looser ones on triples. The bases are jun-cc-pV(n+d)Z for H, B to F and Al to Cl, cc-pwCVnZ for the d block, and aug-cc-pwCVnZ less its highest diffuse shell for the heavier p block, with core potentials from Cu on. The d block's outer cores and the heavier p block's d shells are correlated, and other cores are frozen. On 14 small reactions of ours, the local approximation was 0.014 eV (0.6% of their mean size) from canonical CCSD(T) on average, and at most 0.04 eV (3%), and bound every complex a little too weakly. ωB97M-V was repeated in def2-QZVPPD, as a check of the basis. Psi4 repeated ωB97M-V as a second code, with PCMSolver's IEF-PCM on the same spheres, in the median of five tilings. It began from PySCF's orbitals in a small basis, and took from PySCF SMD's surface tensions and any core potentials' integrals.", "charges_and_bond_orders": "Charges, Wiberg's bond orders (both in intrinsic atomic orbitals) and frontier levels are ωB97M-V's in SMD. Atoms are numbered by their lines in that point's own structure, and angles are in degrees.", "free_energies": "A free energy adds to each method's energy the zero-point and thermal terms of a rigid rotor and harmonic oscillator, with Grimme's free-rotor entropy for soft modes, at 1 mol/L. Each state is the lowest arrangement that was found for it, with no symmetry number or entropy of conformers, so values are for one bond. Changes of conformer and of hydrogen bonds, the moves of protons away from an intermediate's centre or within the reactants' and products' complexes, and a metal's uptake of water are all taken to be fast.", "barriers_and_rates": "The barrier is the largest rise in free energy along the path, from the separate reactants, their complex, or any intermediate that is reached before that rise's top. B3LYP-D4, with estimated thermal terms, judges which minima off the path are so reached. But where such a minimum seemed deep enough to raise the barrier, and its way in lay within about 30 kJ/mol of that top, ωB97M-V at 25 °C settles it for all methods. Every method's barrier is along the path that is lowest by ωB97M-V, which needn't be its own lowest. Rates are Eyring's, with no tunnelling or recrossing. The continuum is that of pure water at 25 °C at every temperature, which is a rough stand-in for a hot or concentrated bath, and its own entropy is counted in the energy. Bringing molecules together costs a gas's entropy here, so a barrier from the separate reactants probably grows too fast with temperature, by roughly 15 kJ/mol in 100 K, and these rates give no reliable activation energy."}, "known_errors": "These calculations missed their check against measurements, in every method. On 31 measured rates of molecules in water, ωB97M-V's barriers are 13 kJ/mol (17%) off on average, which is over a hundredfold in rate. It orders 49 of 53 clearly different pairs of molecules' rates rightly, but its differences are about as far off as the measured ones are large. Against 19 etch rates of Si, Ge and their compounds, each taken as one site's barrier, it's 27 kJ/mol (30%) off, and orders only 16 of 21 clear pairs rightly, so it doesn't predict selectivities. Its 22 activation energies are 30 kJ/mol (51%) too low on average. No molecule tested an oxidation, fluoride's attack on Si, or any bond of Si or Ge but Si–O, and nothing tested HfO₂, ZrO₂, a low-k film or any III–V compound but AlN. For metals, ωB97M-V's barriers are 15 kJ/mol (29%) too low on average for eight exchanges on dissolved Al and Ga. Against nine etch rates of metals' oxides they are 44 (54%) too low, and order only 8 of 14 clear pairs rightly. In our own tests, three new searches in place of the one, with an earlier and less thorough way of following them up, moved 102 barriers by 4 kJ/mol (6%) on average, 13 of them by over 10, and by at most 26. Converging and vibrating the structures again in a triple-zeta basis on every atom moved 21 smaller cases' barriers by 1.2 kJ/mol (1.4%) on average, and by at most 4. The forces leave out the grid's response. Adding it, on a finer grid, moved 34 structures' free energies by 0.3 kJ/mol on average (0.4% of a typical barrier), and by at most 3.", "separate_reactants": {"about": "The zero of every level is the cluster alone at 1 mol/L, and the etchant together with its waters at 27.7 mol/L, which is pure water's 55.3 shared among such clusters, each in the continuum. Its metal has taken up no more water there, so the other levels include any that it then binds.", "cluster": {"centre": "Zr6", "centre's_charge": 1.84, "centre's_neighbours": [{"atoms": "Zr6–O5", "group": "O(Zr), which leaves", "length_ang": 1.965, "bond_order": 0.93, "charge": -0.84, "hydrogen_bonds_accepted": 0}, {"atoms": "Zr6–O7", "group": "OH", "length_ang": 2.01, "bond_order": 0.8, "charge": -0.86, "hydrogen_bonds_accepted": 1, "angle_from_the_leaving_atom": 103}, {"atoms": "Zr6–O8", "group": "OH", "length_ang": 1.994, "bond_order": 0.86, "charge": -0.87, "hydrogen_bonds_accepted": 0, "angle_from_the_leaving_atom": 111}, {"atoms": "Zr6–O9", "group": "OH", "length_ang": 1.986, "bond_order": 0.89, "charge": -0.86, "hydrogen_bonds_accepted": 0, "angle_from_the_leaving_atom": 114}], "highest_filled_eV": -10.892, "lowest_empty_eV": 0.507}, "etchant_with_its_waters": {"molecules": "2 H₂O", "highest_filled_eV": -11.431}}, "mechanism": "hydrolysis, in which the metal's uptake of water isn't counted as a step of its own", "lowest_path_found": [{"point": "the reactants' complex", "molecules": "Zr₂H₁₀O₉", "free_energy_at_25_C_kJ_per_mol": {"ωB97M-V": -30.7, "PBE0-D3(BJ)": -21.0, "r²SCAN-D4": -33.4, "LC-ωPBE-D3(BJ)": -26.7, "ωB97M-V in C-PCM": -49.9}, "energy_without_thermal_terms_by_ωB97M-V_kJ_per_mol": -93.1, "centre": "Zr6", "centre's_charge": 1.76, "centre's_neighbours": [{"atoms": "Zr6–O5", "group": "O(Zr), which leaves", "length_ang": 1.976, "bond_order": 0.89, "charge": -0.85, "hydrogen_bonds_accepted": 0}, {"atoms": "Zr6–O7", "group": "OH", "length_ang": 2.048, "bond_order": 0.7, "charge": -0.86, "hydrogen_bonds_accepted": 1, "angle_from_the_leaving_atom": 104}, {"atoms": "Zr6–O8", "group": "OH", "length_ang": 2.011, "bond_order": 0.84, "charge": -0.87, "hydrogen_bonds_accepted": 0, "angle_from_the_leaving_atom": 102}, {"atoms": "Zr6–O9", "group": "OH₂", "length_ang": 2.366, "bond_order": 0.27, "charge": -0.74, "hydrogen_bonds_accepted": 0, "angle_from_the_leaving_atom": 87}, {"atoms": "Zr6–O11", "group": "OH", "length_ang": 2.013, "bond_order": 0.83, "charge": -0.88, "hydrogen_bonds_accepted": 0, "angle_from_the_leaving_atom": 118}]}, {"point": "saddle 1", "what": "Between the two ends of its descents, Zr6–O5 breaks.", "unstable_mode_per_cm": "103i", "that_mode_mostly_changes": ["O5–Zr6"], "free_energy_at_25_C_kJ_per_mol": {"ωB97M-V": 19.3, "PBE0-D3(BJ)": 25.0, "r²SCAN-D4": 15.8, "LC-ωPBE-D3(BJ)": 21.9, "ωB97M-V in C-PCM": 1.4}, "energy_without_thermal_terms_by_ωB97M-V_kJ_per_mol": -37.0, "centre": "Zr6", "centre's_charge": 1.83, "centre's_neighbours": [{"atoms": "Zr6–O5", "group": "OH(Zr), which leaves", "length_ang": 3.177, "bond_order": 0.06, "charge": -0.85, "hydrogen_bonds_accepted": 1}, {"atoms": "Zr6–O7", "group": "OH", "length_ang": 1.979, "bond_order": 0.93, "charge": -0.83, "hydrogen_bonds_accepted": 0, "angle_from_the_leaving_atom": 164}, {"atoms": "Zr6–O8", "group": "OH", "length_ang": 2.027, "bond_order": 0.74, "charge": -0.85, "hydrogen_bonds_accepted": 1, "angle_from_the_leaving_atom": 71}, {"atoms": "Zr6–O9", "group": "OH", "length_ang": 2.003, "bond_order": 0.84, "charge": -0.9, "hydrogen_bonds_accepted": 0, "angle_from_the_leaving_atom": 61}, {"atoms": "Zr6–O11", "group": "OH", "length_ang": 1.962, "bond_order": 0.94, "charge": -0.87, "hydrogen_bonds_accepted": 0, "angle_from_the_leaving_atom": 84}]}, {"point": "the products' complex", "molecules": "ZrH₆O₅ + ZrH₄O₄", "free_energy_at_25_C_kJ_per_mol": {"ωB97M-V": 17.6, "PBE0-D3(BJ)": 18.8, "r²SCAN-D4": 12.9, "LC-ωPBE-D3(BJ)": 18.0, "ωB97M-V in C-PCM": 4.7}, "energy_without_thermal_terms_by_ωB97M-V_kJ_per_mol": -36.2, "centre": "Zr6", "centre's_charge": 1.85, "centre's_neighbours": [{"atoms": "Zr6–O5", "group": "OH(Zr), which leaves", "length_ang": 3.927, "bond_order": 0, "charge": -0.86, "hydrogen_bonds_accepted": 1}, {"atoms": "Zr6–O7", "group": "OH", "length_ang": 1.973, "bond_order": 0.91, "charge": -0.88, "hydrogen_bonds_accepted": 0}, {"atoms": "Zr6–O8", "group": "OH", "length_ang": 1.974, "bond_order": 0.92, "charge": -0.88, "hydrogen_bonds_accepted": 0}, {"atoms": "Zr6–O9", "group": "OH", "length_ang": 1.99, "bond_order": 0.9, "charge": -0.85, "hydrogen_bonds_accepted": 0}, {"atoms": "Zr6–O11", "group": "OH", "length_ang": 2.021, "bond_order": 0.75, "charge": -0.84, "hydrogen_bonds_accepted": 1}]}], "barrier": {"at_25_C_kJ_per_mol": {"ωB97M-V": 50.1, "PBE0-D3(BJ)": 45.9, "r²SCAN-D4": 49.2, "LC-ωPBE-D3(BJ)": 48.6, "ωB97M-V in C-PCM": 54.6}, "range_over_the_methods_kJ_per_mol": 8.7, "that_range_as_percent_of_ωB97M-V's_barrier": 17, "by_ωB97M-V_it_runs": "from the reactants' complex to saddle 1", "its_parts_by_ωB97M-V_kJ_per_mol": {"energy_in_a_vacuum": 25.9, "the_continuum": 30.2, "zero_point_energy": -6.1, "thermal_enthalpy": -1.4, "minus_T_times_entropy": 1.6}, "the_same_rise_by_the_structures'_B3LYP-D4_kJ_per_mol": 45.1, "the_same_rise_in_repeats_kJ_per_mol": {"ωB97M-V/def2-QZVPPD": 50.2, "ωB97M-V by Psi4": 50.5}}, "rates": [{"celsius": 25, "barrier_by_ωB97M-V_kJ_per_mol": 50.1, "log10_of_the_rate_per_second_in_pure_water": {"ωB97M-V": 4.0, "PBE0-D3(BJ)": 4.7, "r²SCAN-D4": 4.2, "LC-ωPBE-D3(BJ)": 4.3, "ωB97M-V in C-PCM": 3.2}}, {"celsius": 80, "barrier_by_ωB97M-V_kJ_per_mol": 50.4, "log10_of_the_rate_per_second_in_pure_water": {"ωB97M-V": 5.4, "PBE0-D3(BJ)": 6.0, "r²SCAN-D4": 5.5, "LC-ωPBE-D3(BJ)": 5.6, "ωB97M-V in C-PCM": 4.8}}, {"celsius": 160, "barrier_by_ωB97M-V_kJ_per_mol": 51.0, "log10_of_the_rate_per_second_in_pure_water": {"ωB97M-V": 6.8, "PBE0-D3(BJ)": 7.2, "r²SCAN-D4": 6.9, "LC-ωPBE-D3(BJ)": 7.0, "ωB97M-V in C-PCM": 6.4}}], "net_reaction": {"about": "That bond's reaction with the neutral reagent, between separate molecules in the continuum with no explicit water, each at 1 mol/L but for water, which is pure. Against eight measured equilibria, ωB97M-V's net reactions are 28 kJ/mol (109%) too favourable for the four in which HF replaces a borate's OH, and 6 (47%) off on average for the rest.", "smiles": "O + [OH][Zr]([OH])([OH])[O][Zr]([OH])([OH])[OH] >> [OH][Zr]([OH])([OH])[OH] + [OH][Zr]([OH])([OH])[OH]", "free_energy_at_25_C_kJ_per_mol": {"ωB97M-V": 3.5, "PBE0-D3(BJ)": 7.0, "r²SCAN-D4": 6.9, "LC-ωPBE-D3(BJ)": 4.0, "CCSD(T)": 14.0, "ωB97M-V in C-PCM": -0.5}, "energy_without_thermal_terms_by_ωB97M-V_kJ_per_mol": 39.0}, "starts_in_the_search": 11173, "series": ["M(OH)₃–OM(OH)₃, in which what changes is the element M", "Zr(OH)₃–OZr(OH)₃ with each etchant"], "structures_ang": {"the separate cluster": ["O -2.193 0.197 0.410", "Zr -0.830 1.626 0.613", "O -0.705 2.315 2.484", "O -1.152 3.175 -0.607", "O 0.803 0.642 0.095", "Zr 1.154 -1.198 -0.498", "O -0.678 -2.026 -0.481", "O 2.355 -2.143 0.782", "O 2.017 -1.304 -2.283", "H -1.859 -0.671 0.086", "H -0.730 1.782 3.292", "H -1.416 3.128 -1.537", "H -1.011 -2.685 -1.108", "H 2.250 -2.194 1.743", "H 1.997 -0.644 -2.992"], "the reactants' complex": ["O 0.098 -1.088 2.002", "Zr 0.638 -1.756 0.144", "O -0.440 -3.456 0.139", "O 2.291 -2.610 -0.625", "O -0.402 -0.606 -1.080", "Zr -0.932 1.296 -0.980", "O 0.614 2.199 0.013", "O -0.488 1.943 -2.832", "O -1.564 0.879 1.261", "O 2.143 0.045 0.404", "O -2.892 1.733 -1.124", "H -0.986 0.165 1.662", "H -1.360 -3.574 0.410", "H 3.195 -2.266 -0.624", "H 0.493 2.721 0.820", "H 0.366 1.930 -3.286", "H -2.480 0.591 1.398", "H 2.872 0.072 -0.235", "H 0.738 -0.781 2.661", "H -3.569 1.642 -0.440", "H 1.664 0.921 0.314"], "saddle 1": ["O -0.942 -0.439 2.007", "Zr -1.870 -0.153 0.209", "O -0.751 1.863 0.239", "O -2.791 -1.878 0.136", "O -0.693 -0.384 -1.425", "Zr 2.338 -0.272 -0.479", "O 4.315 -0.293 -0.414", "O 1.671 1.624 -0.750", "O 1.834 -1.474 -2.000", "O -3.469 1.073 0.178", "O 1.623 -0.925 1.228", "H -1.282 -1.120 2.606", "H -0.766 2.412 1.038", "H -3.226 -2.735 0.169", "H 4.891 -0.389 0.359", "H 2.245 2.404 -0.742", "H 0.863 -1.461 -2.112", "H -4.363 0.720 0.291", "H -0.532 0.361 -2.022", "H 0.710 -0.787 1.589", "H 0.195 1.853 -0.104"], "the products' complex": ["O -2.351 2.662 0.591", "Zr -1.734 0.760 0.356", "O -3.448 -0.126 0.684", "O 0.245 1.874 -0.014", "O -0.738 -0.076 1.930", "Zr 2.103 -1.429 -0.419", "O 0.557 -1.955 -1.527", "O 1.544 -1.479 1.474", "O 3.695 -2.597 -0.676", "O -1.358 0.002 -1.493", "O 2.377 0.538 -0.788", "H -3.231 2.853 0.946", "H -4.287 -0.525 0.935", "H 1.080 1.408 -0.327", "H -0.206 -1.322 -1.569", "H 0.710 -0.990 1.709", "H 3.885 -3.155 -1.445", "H -1.109 0.582 -2.228", "H -1.259 -0.516 2.618", "H 3.006 0.955 -1.395", "H 0.520 2.537 0.638"]}, "run_times": ["search by a learned potential (OrbMol-v2) plus a model of solvation, 5 runs (6 to 21 atoms): 49 to 1,258 s each on 16 vCPUs (AMD EPYC, Intel Xeon).", "convergence of saddles, with the descents to their ends, by B3LYP-D4 in C-PCM water, in PySCF (21 atoms): 654 s on 8 vCPUs (AMD EPYC).", "relaxation of the lowest candidates by B3LYP-D4 in C-PCM water, in PySCF, 3 runs (15 to 21 atoms): 233 to 601 s each on 8 vCPUs (AMD EPYC, Intel Xeon).", "vibrations by B3LYP-D4 in C-PCM water, in PySCF, 4 runs (15 to 21 atoms): 340 to 915 s each on 16 vCPUs (AMD EPYC, Intel Xeon).", "def2-TZVPD single points in PySCF, in four functionals in SMD water, and in ωB97M-V also in C-PCM and a vacuum, 7 runs (3 to 21 atoms): 18 to 1,101 s each on 4 vCPUs (AMD EPYC).", "search by a learned potential (OrbMol-v2) plus a model of solvation, 3 runs (3 to 9 atoms): 10 to 228 s each on 4 vCPUs (AMD EPYC).", "relaxation of the lowest candidates by B3LYP-D4 in C-PCM water, in PySCF, 3 runs (3 to 9 atoms): 16 to 136 s each on 4 vCPUs (AMD EPYC).", "vibrations by B3LYP-D4 in C-PCM water, in PySCF, 3 runs (3 to 9 atoms): 7 to 128 s each on 4 vCPUs (AMD EPYC).", "ωB97M-V/def2-QZVPPD single point in SMD water, in PySCF, 3 runs (21 atoms): 151 to 264 s each on 16 vCPUs (AMD EPYC, Intel Xeon).", "ωB97M-V/def2-QZVPPD single point in SMD water, in PySCF (15 atoms): 199 s on 8 vCPUs (AMD EPYC).", "ωB97M-V/def2-QZVPPD single point in SMD water, in PySCF (6 atoms): 12 s on 4 vCPUs (AMD EPYC)."]}